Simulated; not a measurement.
{"formula": "YBO2Se", "space_group": "Cmc2_1", "property": "vacancy", "of": {"defect": "O vacancy", "site": ["O", "4a", 0, 0.0315, 0.0808], "charge": 0}, "method": {"name": "r²SCAN supercell, relaxed in a fixed cell", "program": "dft", "known_error": "In 25 pure metals the vacancy's energy was 0.3 eV from the measured one on average and up to 1.1 eV off, and O's in twelve oxides 0.8 eV and up to 1.9; no alloy or metallic compound was checked, and of magnetic compounds only two oxides, whose O vacancies were 0.3 and 0.9 eV too high."}, "notes": ["It is in a supercell of 60 atoms that repeats every 10.1 Å.", "In the compound the chemical potential of O is at most its element's, and wherever it is lower, the vacancy costs less by as much.", "Only the neutral defect was calculated, though in a crystal with a gap a charged one may cost less.", "An element's sites are numbered in the order in which the structure lists them.", "The remaining notes are on the crystal's structure and ground state.", "The gap in r²SCAN is typically 20 to 30% too narrow, by our tests."], "structure": {"cell": {"a": 5.635, "b": 16.49, "c": 4.18}, "sites": [["Y", "4a", 0, 0.1805, 0], ["B", "4a", 0, 0.0403, 0.4118], ["O", "4a", 0, 0.0315, 0.0808], ["O", "4a", 0, 0.116, 0.5155], ["Se", "4a", 0, 0.31, 0.5076]], "relaxed_in": "r²SCAN", "starting_structure": "a calculated one from the Open Quantum Materials Database"}, "values": {"formation_energy_with_its_atom_put_in_its_element_eV": 5.6, "the_same_with_no_atom_moved_eV": 7.12, "element_as": "O₂ molecules", "change_of_net_moment_muB": 0.0}, "ground_state": {"method": "r²SCAN", "program": "dft", "energy_above_hull_meV_per_atom": 0, "magnetic_order": "none"}, "notes_on_the_results": {"notes": ["Of the sites that DFT relaxed, the cheapest is O1.", "Relaxing moves the nearest atoms: 2 B by 0.12 to 0.37 Å inwards. The distances that shorten by 0.4 Å or more, to under 3.6 Å, are 1 B–B from 2.48 to 1.78 Å, 1 B–O from 3.06 to 2.64 Å and 2 B–O from 3.64 to 2.94 Å.", "The crystal's gap in r²SCAN is 2.77 eV, and the vacancy leaves no level deep in it, and no free electrons or holes. Its filled levels lie in the valence band or near it, so any electrons that it frees lie that low, which doesn't rule out a deep donor.", "A learned potential (PET-OMat) gave DFT its first guess, and found no other low minimum by pushing the atoms around this vacancy. From the undistorted crystal, DFT reached the same energy. A further site was relaxed only with that potential, which puts O2 higher, though it can misrank them."]}, "run_times": {"this_property": ["The learned potential PET-OMat, relaxations of a supercell with a vacancy (59 atoms, 2 defect positions): 74 s on 16 vCPUs (AMD EPYC).", "r²SCAN relaxation in a fixed cell, 3 runs (8 k-points): from 26 s (59 atoms, 5 steps) to 35 s (59 atoms, 9 steps) on 16 vCPUs (AMD EPYC), summing to 89 s.", "r²SCAN single point, 6 runs (59 atoms): from 19 s (8 k-points) to 36 s (18 k-points) on 16 vCPUs (AMD EPYC), summing to 2.7 min.", "r²SCAN single point, 2 runs (10 atoms): 11 s (48 k-points) and 15 s (108 k-points) on 4 vCPUs (AMD EPYC).", "Together these used 89 vCPU-minutes.", "Its runs, timed or not, include those on the perfect crystal, but not any shared ones behind its element's energy."]}}